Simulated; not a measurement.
{"title": "A matched pair for the selective deposition of HfO₂: HfCl₄, with BuPO₃H₂ as the inhibitor, on TiSi₂(001) and on SiO₂", "precursor": "HfCl₄ [hafnium tetrachloride]", "inhibitor": "BuPO₃H₂ [butylphosphonic acid]", "co-reactant": "H₂O [water]", "series": ["Selective deposition: HfCl₄ [hafnium tetrachloride], after BuPO₃H₂ [butylphosphonic acid], on two surfaces. The first is each member in turn, and the second is amorphous SiO₂ with 4.1 OH per nm²", "Selective deposition: HfCl₄ [hafnium tetrachloride], after each inhibitor, on two surfaces. The first is bare C54-TiSi₂(001), and the second is amorphous SiO₂ with 4.1 OH per nm²"], "method": "Plane-wave PAW DFT, on periodic slabs. Learned potentials quenched any glass and proposed the poses and paths, and r²SCAN+rVV10 refined the lowest, so it gives the structures, bond lengths and charges. The other functionals' energies are single points on those structures, with hybrids only where the slab has a gap. A lower pose or path may exist, and only a few sorts of first reaction were searched. On a layer those were up to three sorts at what is left of the surface, and one attack on the inhibitor.", "known_errors": "Such calculations failed our test of whether they predict a measured selectivity. A kinetic rule, which we fixed beforehand, turned their energies into a call of growth on one surface, on the other, or with no selectivity. It was right for 22 of 50 published cases (44%), where always saying “no selectivity” is right for 25. Of the 25 selective cases it got 6 and had 3 backwards, and it called 9 of the other 25 selective. Where all the functionals agreed it was right for 19 of 38. On 24 further cases it got 11, as does that same guess. This tests the slabs, the energies and that rule together, and says nothing of any one energy's accuracy. The simpler comparisons of rates that are given here weren't tested themselves, and neither they nor the methods' agreement should be read as a forecast of whether or where a film grows. Each surface is one small, ideal patch, which is taken to stay as it is. A rate is that of the most reactive site that was found, however scarce, so a face with few such sites can seem as reactive as one with many. Steps, grain boundaries, dirt, later reactions, the precursor's decomposition in the gas and the growth of nuclei are left out, so a ratio of first steps' rates isn't a film's selectivity. This method's transition states missed our check against measurements: r²SCAN+rVV10 put 18 of 19, mostly of small molecules on silicon and metals, lower against the gas than experiments do, and was off by 0.38 eV on average (76% of their mean size, or 3.7 decades in a rate at 250 °C), and rev-vdW-DF2 by 0.30 eV (59%). A second check judged r²SCAN+rVV10's mean errors by pass marks that we fixed beforehand. Its measurements are mostly of small molecules, and its desorptions mostly of weakly bound ones, near 200 K. The 55 free-energy barriers to desorption from metals were 22% off, mostly too high, which passes, but is no better than guessing one value for all (rev-vdW-DF2 was 30% off, mostly too low, and misses). Without Au and Ag r²SCAN+rVV10's error is 32%, which would miss. The 31 on bare oxides and graphite were 18% off, which passes (rev-vdW-DF2 was 29% off, and misses). The 20 prefactors of desorption were 1.5 decades off, mostly too high, which only just passes, but is no better than guessing one value for all. The 16 free-energy barriers to a first reaction on metals were 26% off, mostly too low, which misses (rev-vdW-DF2 was 26% off, mostly too low, and misses). The 14 free-energy barriers to a layer's decomposition on metals were 51% off, mostly too high, which misses, and is no better than guessing one value for all (rev-vdW-DF2 was 50% off, and misses). The worst was four times too high, in a perfect layer that left its fragments no free site, and 3 more layers gave no value. The 10 chances that a precursor reacts at a collision were 4.2 decades off, too high in 8, which misses, and is no better than guessing one value for all (rev-vdW-DF2 was 4.0 decades off, too high in 8, and misses). About half of those references are our estimates from the dose that saturates a face, whereas the calculation is for its best site. The 12 chances that H₂ or CH₄ reacts at a collision with a metal were 1.6 decades off, too high in 12, which passes (rev-vdW-DF2 was 1.0 decades off, too high in 10, and passes). The 43 full layers' densities were 27% off, which misses. On metals the outcome was right for 42 of 43 molecules that react on heating, and 18 of 27 that leave whole, which misses. Another 5 of its slowest cases hadn't ended. No rate was checked for a precursor of Mo, Ru or Hf, on a native oxide, or for any precursor on a layer. The TiSi₂(001) slab isn't in its lowest form. The values here count from the slab as it was prepared, unless they say otherwise. We didn't test whether a state has taken a lower form. The SiO₂ slab isn't in its lowest form. The values here count from the slab as it was prepared, unless they say otherwise.", "definitions": "Energies are electronic ones, in eV, with no zero-point term. A binding energy, a top and a reaction energy count from the surface and the molecule apart, and are negative where they lie lower. A reaction's top is its highest saddle, or what stands in for one, and its products may lie higher still. Its barrier is that top above the whole molecule's bound state, as it's given. No barrier was searched between that state and the gas or a path's start, so the desorption barrier is taken as the binding's size. A reaction's values are those of the site where its path was followed, and its product may lie lower at another. A table of the fastest reaction's rates takes each method's own fastest at each temperature. But on a layer each reaction's way in from the gas was followed too, and gives the top where it's the harder step. A layer's loss counts from the intact layer, with any co-reactant apart. It's that of one of the better-held molecules, so a weaker one may go sooner, and the last ones later. A method that has no value for it is given r²SCAN+rVV10's in the fates. Those and the uptakes are a freshly dosed layer's, before any co-reactant. A star marks what is bound to the surface, and ·H a molecule or ligand that has taken up a hydrogen.", "rates": {"about": "Rates are by transition-state theory, from each named method's energies on r²SCAN+rVV10's structures, with a value for each temperature. The spread is the range of the methods' logarithms. rev-vdW-DF2 and optB88-vdW are close kin, so their agreement shows little. Gases are ideal, with their translation, rigid rotation, symmetry number and spin. Calculated vibrations are r²SCAN+rVV10's harmonic ones, of the whole molecule and of the surface's light atoms that it engages. A small imaginary one counts as real, and any under 50 cm⁻¹ is raised to that. Vibrations from the clean face are r²SCAN+rVV10's harmonic ones for the same sort of state without the inhibitor, so they leave out any entropy that crowding takes. Estimated vibrations come from a rule of ours, which turns a gas's rigid motions into soft vibrations and is fitted to calculated ones, so their prefactors are only typical ones. On 919 calculated states, most of them outside that fit, it misses the free energy's thermal part by 12% on average (about 13-fold in a rate at 280 °C), and by far more with bulky ligands, so it's shifted to match a like calculated state where there is one. Every site is taken to cover 0.2 nm², to match the calculated one, to ignore its neighbours and to trap each molecule that strikes it while it's empty. Desorption follows from that by detailed balance. “At once” marks a constant over kT/h, about 10¹³ s⁻¹, where this theory fails and no spread is given. A reaction's rate is how fast an unreacted site is converted for good, if that were its only reaction. A product can fall back until its by-product leaves, or until a further step uses it up, which is assumed to take a second. Only the time that a site spends unreacted is counted, so a rate can exceed that step's. A layer's group that leaves as a molecule counts as lost only once it's in the gas. An H atom that splits off an arriving molecule on a metal is assumed not to return. The rate includes the wait for a molecule, so it can't exceed the collisions, and methods that all reach that limit may still differ on the barrier. Tunnelling, other conformers and a weakly bound molecule's free gliding are left out, so the spread isn't the whole error. These are single steps on an ideal face, and not rates of growth.", "celsius": [150, 250, 350], "pressures_Pa": {"precursor": 10, "inhibitor": 100, "co-reactant": 100}}, "surfaces": {"TiSi₂(001)": {"is": "bare C54-TiSi₂(001)", "note": "This four-layer slab takes a slight (2×1) distortion, which is calculated and not a measured one.", "work_function_eV": {"r²SCAN+rVV10": 3.84}}, "SiO₂": {"is": "amorphous SiO₂ with 4.1 OH per nm²", "note": "This is one patch of 1.5 nm² of one glass, whose sites differ from each other and from other patches'. It has strained small rings, and hollows about 5 Å deep.", "slab's_band_edges_from_the_vacuum_eV": {"r²SCAN+rVV10": {"highest_filled": -8.15, "lowest_empty": -1.93}, "HSE06-D3(BJ)": {"highest_filled": -9.09, "lowest_empty": -1.75}}}}, "precursor_on_the_clean_surfaces": {"TiSi₂(001)": {"cell": "1.57 nm², 96 atoms before the gas, 3×3 k-points and 510 eV", "whole_molecule": {"held_by": "2 bonds between its Hf and the face's Si and 3 bonds between its Cl and the face's Ti", "shortest_distances_Å": {"its Hf to the face's Si": 2.61, "its Cl to the face's Ti": 2.43}, "its_most_stretched_bond": "Hf–Cl, by 18%", "bader_charge_of_the_bound_molecule_e": -0.84, "binding_energy_eV": {"r²SCAN+rVV10": -3.52, "rev-vdW-DF2": -3.29, "optB88-vdW": -3.3, "spread": "0.23 eV (7%)"}, "vibrations": "calculated", "desorption": {"log10_prefactor_per_second_at_250_C": 18.0, "log10_rate_constant_per_second": {"r²SCAN+rVV10": [-22.5, -14.7, -9.5], "rev-vdW-DF2": [-19.8, -12.6, -7.7], "optB88-vdW": [-19.9, -12.6, -7.7], "spread": [2.7, 2.1, 1.8]}}}, "fastest_reaction_by_r²SCAN+rVV10_at_250_C": {"equation": "HfCl₄ → HfCl₃* + Cl*", "doubts": ["Some of these results are doubtful; see the notes after them."], "sort": "scission of its Hf–Cl bond", "lengths_at_its_top_Å": {"Hf–Cl, parting": 4.05}, "bader_charge_of_the_gas's_atoms_at_its_end_e": -1.03, "reaction_energy_eV": {"r²SCAN+rVV10": -3.41, "rev-vdW-DF2": -3.22, "optB88-vdW": -3.22, "spread": "0.19 eV (6%)"}, "vibrations": "calculated and estimated", "log10_prefactor_per_second_at_250_C": 13.5, "notes_on_the_results": {"doubts": ["By r²SCAN+rVV10 at 250 °C its product mostly falls back, so its rate rests on the assumed further step, and would be higher if that is quicker, as when its parts move apart on the metal or one of them desorbs.", "Its product is only a shoulder just past the saddle, and no settled form of it was found.", "Its top has no imaginary vibration among the atoms that were moved, so it's very flat, or needs more of the face to move.", "Its saddle is very loose, or another motion's."]}}}, "SiO₂": {"cell": "1.45 nm², 101 atoms before the gas, 1×1 k-points and 540 eV", "whole_molecule": {"held_by": "2 bonds between its Hf and the face's O and 2 hydrogen bonds between its Cl and the face's H", "shortest_distances_Å": {"its Hf to the face's O": 2.32, "its Cl to the face's H": 2.36}, "its_most_stretched_bond": "Hf–Cl, by 6%", "bader_charge_of_the_bound_molecule_e": -0.04, "binding_energy_eV": {"r²SCAN+rVV10": -1.32, "rev-vdW-DF2": -1.03, "optB88-vdW": -1.28, "HSE06-D3(BJ)": -1.36, "ωB97M-V": -1.44, "spread": "0.41 eV (31%)"}, "vibrations": "calculated", "desorption": {"log10_prefactor_per_second_at_250_C": 17.4, "log10_rate_constant_per_second": {"r²SCAN+rVV10": [3.0, 5.7, 7.6], "rev-vdW-DF2": [6.4, 8.5, 9.9], "optB88-vdW": [3.5, 6.2, 8.0], "HSE06-D3(BJ)": [2.5, 5.4, 7.3], "ωB97M-V": [1.6, 4.6, 6.7], "spread": [4.8, 3.9, 3.2]}}}, "fastest_reaction_by_r²SCAN+rVV10_at_250_C": {"equation": "O–H* + HfCl₄ → O–HfCl₃* + HCl", "sort": "exchange of its Cl with the face's O–H", "lengths_at_its_top_Å": {"O–H, parting": 1.39, "H–Cl, forming": 1.43, "Hf–O, forming": 2.1}, "reaction_energy_with_the_by_product_in_the_gas_eV": {"r²SCAN+rVV10": -0.56, "rev-vdW-DF2": -0.43, "optB88-vdW": -0.59, "HSE06-D3(BJ)": -0.66, "ωB97M-V": -0.67, "spread": "0.24 eV (43%)"}, "desorption_barrier_of_the_by_product_eV": {"r²SCAN+rVV10": 0.5, "rev-vdW-DF2": 0.4, "optB88-vdW": 0.49, "HSE06-D3(BJ)": 0.43, "ωB97M-V": 0.49, "spread": "0.10 eV (20%)"}, "vibrations": "calculated", "log10_prefactor_per_second_at_250_C": 12.5}}}, "inhibitor_on_the_clean_surfaces": {"SiO₂": {"cell": "1.45 nm², 101 atoms before the gas, 1×1 k-points and 540 eV", "whole_molecule": {"held_by": "2 hydrogen bonds between its O and the face's H and 2 hydrogen bonds between its H and the face's O", "shortest_distances_Å": {"its O to the face's H": 1.61, "its H to the face's O": 1.77}, "bader_charge_of_the_bound_molecule_e": 0.02, "binding_energy_eV": {"r²SCAN+rVV10": -1.62, "rev-vdW-DF2": -1.52, "optB88-vdW": -1.73, "HSE06-D3(BJ)": -1.7, "ωB97M-V": -1.57, "spread": "0.21 eV (13%)"}, "vibrations": "calculated", "desorption": {"log10_prefactor_per_second_at_250_C": 20.7, "log10_rate_constant_per_second": {"r²SCAN+rVV10": [2.3, 5.8, 8.2], "rev-vdW-DF2": [3.5, 6.8, 9.0], "optB88-vdW": [1.0, 4.8, 7.3], "HSE06-D3(BJ)": [1.3, 5.0, 7.5], "ωB97M-V": [2.9, 6.3, 8.6], "spread": [2.5, 2.0, 1.7]}}}, "fastest_reaction_by_r²SCAN+rVV10_at_250_C": {"equation": "OH* + BuPO₃H₂ → O₂P(OH)Bu* + H₂O", "sort": "condensation of its O–H with the face's O–H group", "lengths_at_its_top_Å": {"O–H, parting": 1.57, "Si–O, parting": 2.0, "H–O, forming": 1.0, "Si–O, forming": 1.71}, "reaction_energy_with_the_by_product_in_the_gas_eV": {"r²SCAN+rVV10": -0.85, "rev-vdW-DF2": -0.8, "optB88-vdW": -0.96, "HSE06-D3(BJ)": -0.97, "ωB97M-V": -0.88, "spread": "0.17 eV (20%)"}, "the_same_with_the_product_settled_to_a_lower_form_which_the_rates_do_not_use_eV": {"r²SCAN+rVV10": -1.06, "rev-vdW-DF2": -1.01, "optB88-vdW": -1.19, "HSE06-D3(BJ)": -1.18, "ωB97M-V": -1.04, "spread": "0.18 eV (17%)"}, "desorption_barrier_of_the_by_product_eV": {"r²SCAN+rVV10": 0.46, "rev-vdW-DF2": 0.36, "optB88-vdW": 0.41, "HSE06-D3(BJ)": 0.38, "ωB97M-V": 0.41, "spread": "0.10 eV (22%)"}, "vibrations": "calculated", "log10_prefactor_per_second_at_250_C": 12.1}, "other_reactions": [{"equation": "BuPO₃H₂ → O₂P(OH)Bu* + H*, by O–H scission, opening one of the face's Si–O bonds", "doubts": ["Some of these results are doubtful; see the notes after them."], "notes_on_the_results": {"doubts": ["At 250 °C its product mostly falls back.", "Its top has no imaginary vibration among the atoms that were moved, so it's very flat, or needs more of the face to move.", "Its reaction energy is that of a lower form of the product, to which no way was calculated."]}}]}}, "inhibitor_layers": {"TiSi₂(001)": {"form": "a layer of PC₄H₁₀O₃ and H from BuPO₃H₂, held by O–Ti bonds (BuPO₃H₂ → PC₄H₁₀O₃* + H*)", "doubts": ["Some of these results are doubtful; see the notes after them."], "molecules_in_the_cell": 6, "molecules_per_nm2": 3.8, "height_Å": 7.9, "bonds_to_the_face": {"O–Ti": {"for_each_molecule": 1.2, "mean_Å": 1.99}, "O–Si": {"for_each_molecule": 0.3, "mean_Å": 1.73}}, "share_of_the_face_hidden_from_above": 0.98, "widest_opening_from_above_Å": 0.6, "widest_opening_with_one_missing_Å": 1.3, "energy_of_adding_the_first_eV": {"r²SCAN+rVV10": -3.53, "rev-vdW-DF2": -3.34, "optB88-vdW": -3.5, "spread": "0.19 eV (5%)"}, "loss_by_heat": {"equation": "C₄H₁₀O₃P* → C₄H₁₀O₂P* + O*", "doubts": ["An acid's layer on a metal may also decompose by C–H scission, which wasn't searched, and so may go far sooner than this.", "Some of these results are doubtful; see the notes after them."], "reaction_energy_eV": {"r²SCAN+rVV10": 0.43, "rev-vdW-DF2": 0.32, "optB88-vdW": 0.35, "spread": "0.11 eV (26%)"}, "vibrations": "calculated and estimated", "notes_on_the_results": {"doubts": ["In C₄H₁₀O₃P* → C₄H₁₀O₂P* + O* nothing was followed to the gas. Its products lie where the path ended, which may be far above their lowest places. So the molecule may decompose nearly as fast as it crosses that top."]}}, "loss_by_H₂O": {"equation": "C₄H₁₀O₃P* + H₂O → BuPO₃H₂ + OH*", "doubts": ["Some of these results are doubtful; see the notes after them."], "note": "In r²SCAN+rVV10 its top is crossed far faster than this, and the rate is set by the escape of what leaves.", "reaction_energy_with_the_by_product_adsorbed_eV": {"r²SCAN+rVV10": -0.13, "rev-vdW-DF2": 0.03, "optB88-vdW": -0.06, "spread": "0.16 eV (123%)"}, "vibrations": "calculated", "notes_on_the_results": {"doubts": ["Its saddle is very loose, or another motion's.", "This is of H₂O's binding. The face has rearranged under the bound molecule, in that 1 of its Ti–H and 1 of its Ti–O bonds parted. The binding includes that, and no barrier to it was searched for.", "The layer is crowded, in that its weakest molecule gains 1.1 eV less than a lone one in r²SCAN+rVV10. Any one molecule's loss can relieve that, so a fast loss may only thin the layer."]}}, "notes_on_the_results": {"doubts": ["Its first molecule's energy is -3.53 eV in r²SCAN+rVV10, where the separate calculation of its reactions on the clean face gave -3.08, at another site or in another pose or cell."]}}, "SiO₂": {"form": "a layer of PC₄H₁₀O₃ from BuPO₃H₂, held by O–Si bonds, in place of some of the face's OH (BuPO₃H₂ + OH* → PC₄H₁₀O₃* + H₂O)", "molecules_in_the_cell": 5, "molecules_per_nm2": 3.4, "height_Å": 6.0, "bonds_to_the_face": {"O–Si": {"for_each_molecule": 1.0, "mean_Å": 1.62}}, "hydrogen_bonds": {"the face's O–H to its O": {"for_each_molecule": 0.2, "mean_Å": 1.59}, "its O–H to the face's O": {"for_each_molecule": 0.2, "mean_Å": 1.89}}, "share_of_the_face_hidden_from_above": 0.88, "widest_opening_from_above_Å": 2.2, "widest_opening_with_one_missing_Å": 2.9, "face's_protons_left_in_the_cell": {"O–H": 1}, "energy_of_adding_the_first_eV": {"r²SCAN+rVV10": -1.03, "rev-vdW-DF2": -1.0, "optB88-vdW": -1.17, "HSE06-D3(BJ)": -1.16, "ωB97M-V": -1.01, "spread": "0.17 eV (17%)"}, "loss_by_heat": {"equation": "C₄H₁₀O₃P* + H* → BuPO₃H₂", "doubts": ["Some of these results are doubtful; see the notes after them."], "note": "In r²SCAN+rVV10 its top is crossed far faster than this, and the rate is set by the escape of what leaves.", "reaction_energy_with_the_by_product_in_the_gas_eV": {"r²SCAN+rVV10": 3.76, "rev-vdW-DF2": 3.46, "optB88-vdW": 3.73, "HSE06-D3(BJ)": 3.72, "ωB97M-V": 3.72, "spread": "0.30 eV (8%)"}, "vibrations": "calculated", "notes_on_the_results": {"doubts": ["The layer is crowded, in that its weakest molecule gains 0.4 eV less than a lone one in r²SCAN+rVV10. Any one molecule's loss can relieve that, so a fast loss may only thin the layer.", "At the end of the path of C₄H₁₀O₃P* + H* → BuPO₃H₂, what should leave has given a proton away, and is still bonded to the face's Si. So that state isn't the equation's products, and no energy is given for those on the surface."]}}, "loss_by_H₂O": {"equation": "C₄H₁₀O₃P* + H₂O → BuPO₃H₂ + OH*", "doubts": ["Some of these results are doubtful; see the notes after them."], "vibrations": "calculated", "notes_on_the_results": {"doubts": ["One of its bonds parts where no saddle was located, so its saddle is that of another stage.", "The layer is crowded, in that its weakest molecule gains 0.4 eV less than a lone one in r²SCAN+rVV10. Any one molecule's loss can relieve that, so a fast loss may only thin the layer."]}}}}, "precursor_on_a_full_layer": {"TiSi₂(001)": {"cell": "1.57 nm², with 210 atoms in the slab and its layer, 2×2 k-points and a cutoff of 540 eV", "not_searched": ["The products of scission of its Hf–Cl bond didn't keep their bonds as DFT relaxed them."], "whole_molecule": {"held_by": "bonding of its Hf to an inhibitor's O", "shortest_distances_Å": {"its Hf to an inhibitor's O": 2.13}, "height_of_its_Hf_above_the_undisturbed_layer's_highest_heavy_atom_Å": -2.1, "bader_charge_of_the_bound_molecule_e": -0.07, "binding_energy_eV": {"r²SCAN+rVV10": -1.36, "rev-vdW-DF2": -1.09, "optB88-vdW": -1.41, "spread": "0.32 eV (24%)"}, "vibrations": "estimated", "desorption": {"log10_prefactor_per_second_at_250_C": 17.6, "log10_rate_constant_per_second": {"r²SCAN+rVV10": [2.8, 5.7, 7.6], "rev-vdW-DF2": [6.0, 8.3, 9.8], "optB88-vdW": [2.2, 5.2, 7.2], "spread": [3.8, 3.1, 2.6]}}}, "fastest_reaction_by_r²SCAN+rVV10_at_250_C": {"equation": "[C₄H₉O₃P]H* + HfCl₄ → [C₄H₉O₃P]HfCl₃* + HCl, where the inhibitor's group is in square brackets", "doubts": ["Some of these results are doubtful; see the notes after them."], "sort": "an attack at the inhibitor's own O–H", "lengths_at_its_top_Å": {"O–H, parting": 1.7, "H–Cl, forming": 1.33, "Hf–O, forming": 2.13}, "reaction_energy_with_the_by_product_in_the_gas_eV": {"r²SCAN+rVV10": -0.94, "rev-vdW-DF2": -0.71, "optB88-vdW": -0.97, "spread": "0.26 eV (28%)"}, "desorption_barrier_of_the_by_product_eV": "The products lie under 0.1 eV higher apart than where the path ended, which may be a strained state.", "vibrations": "estimated", "log10_prefactor_per_second_at_250_C": 13.1, "notes_on_the_results": {"doubts": ["Its product's acid group has another O that could also bond to the Hf. That chelate wasn't searched for, and may be lower."]}}}, "SiO₂": {"cell": "1.45 nm², with 181 atoms in the slab and its layer, 1×1 k-points and a cutoff of 540 eV", "doubts": ["Some of these results are doubtful; see the notes after them."], "whole_molecule": {"held_by": "bonding of its Hf to an inhibitor's O and hydrogen bonding of its Cl to an inhibitor's H", "shortest_distances_Å": {"its Cl to an inhibitor's H": 2.11, "its Hf to an inhibitor's O": 2.06}, "height_of_its_Hf_above_the_undisturbed_layer's_highest_heavy_atom_Å": -3.4, "bader_charge_of_the_bound_molecule_e": -0.12, "binding_energy_eV": {"r²SCAN+rVV10": -2.01, "rev-vdW-DF2": -1.62, "optB88-vdW": -1.96, "HSE06-D3(BJ)": -2.02, "ωB97M-V": -2.24, "spread": "0.62 eV (31%)"}, "vibrations": "estimated", "desorption": {"log10_prefactor_per_second_at_250_C": 17.2, "log10_rate_constant_per_second": {"r²SCAN+rVV10": [-6.1, -1.7, 1.4], "rev-vdW-DF2": [-1.5, 2.1, 4.5], "optB88-vdW": [-5.5, -1.2, 1.8], "HSE06-D3(BJ)": [-6.2, -1.7, 1.3], "ωB97M-V": [-8.8, -3.8, -0.5], "spread": [7.3, 5.9, 5.0]}}}, "other_reactions": [{"equation": "O–H* + HfCl₄ → O–HfCl₃* + HCl", "doubts": ["Some of these results are doubtful; see the notes after them."], "r²SCAN+rVV10": {"reaction_energy_with_the_by_product_in_the_gas_eV": -0.07}, "notes_on_the_results": {"doubts": ["Its saddle wasn't followed down to the reactants and the products.", "In DFT its products didn't keep the equation's bonds while they lay together on the surface, so only their energy apart is given.", "Other bonds changed too, or an inhibitor was pushed up, and the energies include that."]}}], "notes_on_the_results": {"doubts": ["A proton of the surface has already moved in the bound state, from which no path was searched, so a barrier from it is an upper limit, and a rate that waits on it a lower one.", "Other bonds changed too, or an inhibitor was pushed up, and the energies include that."]}}}, "precursor_on_a_layer_with_one_molecule_missing": {"TiSi₂(001)": {"cell": "1.57 nm², with 191 atoms in the slab and its layer, 2×2 k-points and a cutoff of 540 eV", "doubts": ["Some of these results are doubtful; see the notes after them."], "not_searched": ["No further reaction was searched, since in the learned potential the precursor reacts freely with the face itself."], "whole_molecule": {"held_by": "bonding of its Hf to an inhibitor's O, bonding of its Cl to the face's Ti and bonding of its Hf to an inhibitor's P", "shortest_distances_Å": {"its Cl to the face's Ti": 2.47, "its Hf to an inhibitor's O": 2.17}, "height_of_its_Hf_above_the_undisturbed_layer's_highest_heavy_atom_Å": -4.0, "bader_charge_of_the_bound_molecule_e": -0.13, "binding_energy_eV": {"r²SCAN+rVV10": -1.94, "rev-vdW-DF2": -1.69, "optB88-vdW": -2.01, "spread": "0.32 eV (16%)"}, "vibrations": "estimated", "desorption": {"log10_prefactor_per_second_at_250_C": 17.6, "log10_rate_constant_per_second": {"r²SCAN+rVV10": [-3.7, 0.4, 3.2], "rev-vdW-DF2": [-0.6, 2.9, 5.3], "optB88-vdW": [-4.4, -0.2, 2.7], "spread": [3.8, 3.1, 2.6]}}}, "fastest_reaction_by_r²SCAN+rVV10_at_250_C": {"equation": "HfCl₄ → HfCl₃* + Cl*", "doubts": ["Some of these results are doubtful; see the notes after them."], "sort": "scission of its Hf–Cl bond", "lengths_at_its_top_Å": {"Hf–Cl, parting": 3.27}, "reaction_energy_eV": {"r²SCAN+rVV10": -1.57, "rev-vdW-DF2": -1.42, "optB88-vdW": -1.61, "spread": "0.19 eV (12%)"}, "vibrations": "from the clean face and estimated", "log10_prefactor_per_second_at_250_C": 13.1, "notes_on_the_results": {"doubts": ["By r²SCAN+rVV10 at 250 °C its product mostly falls back, so its rate rests on the assumed further step, and would be higher if that is quicker, as when its parts move apart on the metal or one of them desorbs.", "Its saddle wasn't followed down to the reactants and the products.", "Other bonds changed too, or an inhibitor was pushed up, and the energies include that."]}}, "notes_on_the_results": {"doubts": ["A proton of the surface has already moved in the bound state, from which no path was searched, so a barrier from it is an upper limit, and a rate that waits on it a lower one.", "Other bonds changed too, or an inhibitor was pushed up, and the energies include that."]}}, "SiO₂": {"cell": "1.45 nm², with 165 atoms in the slab and its layer, 1×1 k-points and a cutoff of 540 eV", "whole_molecule": {"held_by": "bonding of its Hf to an inhibitor's O, hydrogen bonding of its Cl to an inhibitor's H and hydrogen bonding of its Cl to the face's H", "shortest_distances_Å": {"its Cl to an inhibitor's H": 2.13, "its Hf to an inhibitor's O": 2.1}, "height_of_its_Hf_above_the_undisturbed_layer's_highest_heavy_atom_Å": -3.0, "bader_charge_of_the_bound_molecule_e": -0.1, "binding_energy_eV": {"r²SCAN+rVV10": -2.31, "rev-vdW-DF2": -1.99, "optB88-vdW": -2.47, "HSE06-D3(BJ)": -2.4, "ωB97M-V": -2.63, "spread": "0.64 eV (28%)"}, "vibrations": "estimated", "desorption": {"log10_prefactor_per_second_at_250_C": 18.0, "log10_rate_constant_per_second": {"r²SCAN+rVV10": [-9.6, -4.3, -0.8], "rev-vdW-DF2": [-5.8, -1.3, 1.8], "optB88-vdW": [-11.6, -5.9, -2.1], "HSE06-D3(BJ)": [-10.7, -5.2, -1.5], "ωB97M-V": [-13.4, -7.4, -3.3], "spread": [7.6, 6.1, 5.1]}}}, "other_reactions": [{"equation": "O–H* + HfCl₄ → O–HfCl₃* + HCl", "r²SCAN+rVV10": {"reaction_energy_with_the_by_product_in_the_gas_eV": -0.95}}]}}, "comparison": {"about": "These are calculated steps on ideal slabs, and no forecast of whether or where a film grows, even where the methods agree. A rule that we built on such steps called 22 of 50 published cases of selective deposition rightly (44%), where always saying “no selectivity” gets 25. What follows comes from the same states as the rates above. The precursor's uptake is how often an empty site gains it for at least a second. Where the bound molecule stays that long, every collision is assumed to count, less any that a calculated saddle before that state turns back. Otherwise it's the collisions times the chance of its likeliest reaction that leaves its central atom there. It has a range where a product can fall back or carry that atom off, or where the whole molecule, if it ignored its neighbours, would fill most sites but leaves within a second, as the further step that uses that state up takes a second or no time. Where r²SCAN+rVV10 has a by-product leave within that second, its calculated exit is the further step, and gives no range. By our own criterion the inhibitor stays where a lone molecule takes the layer's form within 100 s at 100 Pa, and then can't return to the gas within a second. A form that loses an H to a metal, or an acidic one to a bare metallic nitride's N or a metal's adsorbed O (whose hop to the metal is assumed), stays instead unless it's over 0.2 eV uphill in free energy, with that H adsorbed or gone as H₂ at 0.1 Pa, and always where we lack the H's energy. The layer is then taken to be complete, unless heat removes one of its molecules, or takes one over the top of a scission on a metal (other than a β hydrogen's), within a second, which may only thin it, and the precursor then has no rate. Nor has it where a form that wouldn't last crosses such a top, or loses one of two fragments other than H, sooner than it returns to the gas. Otherwise, where no form stays the surface is taken to be clean, though a few molecules may still break there, and where only another form does, whose layer wasn't calculated, the precursor has no rate. A layer is full by our own cut-off on what a further molecule gains, and a missing molecule's site is as it was before the inhibitor came. Further bonds, cross-links and reactions of a molecule's leftover ligands are left out, and only a few sorts of loss were searched. A form that has given off a by-product is assumed not to return, though on a hydroxylated oxide it might, by taking a neighbouring OH's proton.", "the_inhibitor's_fate": {"TiSi₂(001)": {"note": "These leave out a possible way of decomposing, which wasn't searched.", "r²SCAN+rVV10": ["stays", "stays", "stays"], "rev-vdW-DF2": ["stays", "stays", "thins or decomposes"], "optB88-vdW": ["stays", "stays", "thins or decomposes"]}, "SiO₂": {"r²SCAN+rVV10": ["stays", "stays", "stays"], "rev-vdW-DF2": ["stays", "stays", "stays"], "optB88-vdW": ["stays", "stays", "stays"], "HSE06-D3(BJ)": ["stays", "stays", "stays"], "ωB97M-V": ["stays", "stays", "stays"]}}, "log10_of_the_precursor's_uptake_on_TiSi₂(001)_over_that_on_SiO₂": {"without the inhibitor": {"r²SCAN+rVV10": [0.0, 0.0, 0.0], "rev-vdW-DF2": [0.1, 0.4, 1.0], "optB88-vdW": [0.0, 0.0, 0.1], "spread": [0.1, 0.4, 1.0]}}, "at_250_C": {"the inhibitor": "By r²SCAN+rVV10, on TiSi₂(001) the inhibitor stays, and on SiO₂ it stays. On TiSi₂(001) the layer may decompose far sooner than calculated, by a scission that wasn't searched.", "without the inhibitor": "By r²SCAN+rVV10, on TiSi₂(001) the precursor binds by 3.5 eV and stays, and is assumed to be taken up at every collision, which is an upper limit, as any barrier on its way in is left out. On SiO₂ the precursor is taken up by reacting (O–H* + HfCl₄ → O–HfCl₃* + HCl), at about 10^4 s⁻¹. Its calculated uptake is within tenfold on the two by all 3 methods. It's over 1 s⁻¹ on both by all 3 methods."}}, "run_times": {"about": "Measured hours of all the calculations that this pair draws on, most of which other records share. A card is a GPU.", "programs": ["dft", "dft", "PET-MAD-S 1.6.0", "dft-python", "simple-dftd3 1.7"], "r²SCAN+rVV10": {"core_hours": 1814.58}, "rev-vdW-DF2": {"core_hours": 151.48}, "optB88-vdW": {"core_hours": 159.74}, "HSE06-D3(BJ)": {"core_hours": 2.61, "card_hours": 0.23}, "ωB97M-V": {"core_hours": 3.66, "card_hours": 0.49}, "searches, and other runs": {"core_hours": 1076.01, "card_hours": 0.25}}}